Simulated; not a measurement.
{"formula": "BaSi4O9", "space_group": "P321", "property": "lattice thermal conductivity", "of": {"temperature_K": 600}, "method": {"name": "the phonons' Boltzmann equation with three-phonon, four-phonon and isotope scattering, and wave-like tunnelling between branches, on forces from r²SCAN", "program": "The DFT code, phono3py 4.13 and FourPhonon 1.3, with our own scripts for the force constants", "known_error": "In our test of r²SCAN near 300 K on 44 crystals that are bonded in three dimensions, it lay typically 13% above single crystals' measured values and 50% above polycrystals', and one in ten was off by a factor of 2."}, "notes": ["The conductivity is a mean over directions, for the perfect lattice as it is at 0 K, whether or not that survives to this temperature.", "The force constants were fitted to the forces in 48 randomly displaced supercells, with Born charges found by perturbation theory with r²SCAN.", "The strongest bonds set the cubic forces' share, which says little of a loosely held atom.", "The carriers' medians are weighted by the heat that each mode carries, and that of the free path needn't be the product of the other two. These medians follow whichever modes still carry the heat, so more scattering can raise them.", "The carriers' speed along a direction is only its part that way, and the figures that name no direction are of the mean.", "Branches are counted from the lowest at each wavevector.", "The phonons' mesh has 99 wavevectors, and a listed mode's share of the heat is that of all its equivalent wavevectors together. The modes nearest Γ also stand for the longer waves that the mesh misses, so their shares, and those of the lowest frequencies, depend on the mesh.", "Tunnelling between branches is in the conductivity, and is left out of the shares of the heat and of the medians.", "The grains' walls are taken to scatter every phonon. The values by axis within one grain have the bulk crystal's tunnelling.", "Wavevectors q are in the reciprocal axes of the conventional cell.", "The remaining notes are on the crystal's structure and ground state.", "The measured crystal that matches it was made under high pressure, and may be only metastable at normal pressure.", "A real form can lie above another if it is made at high pressure or temperature. DFT can also misrank two forms, as r²SCAN puts rutile above anatase, and hcp Co above bcc.", "The gap in r²SCAN is typically 20 to 30% too narrow, by our tests."], "values": {"conductivity_W_per_m_K": 3.7, "conductivity_by_axis_W_per_m_K": {"a": 2.3, "b": 2.3, "c": 6.4}, "isotopically_pure_conductivity_W_per_m_K": 3.7, "conductivity_in_100_nm_grains_W_per_m_K": 3.2, "conductivity_by_axis_within_one_100_nm_grain_W_per_m_K": {"a": 2.0, "b": 2.0, "c": 5.6}, "frequency_below_which_heat_is_carried_in_100_nm_grains_cm-1": {"50%": 139, "90%": 466}, "percent_of_heat_by_the_lowest_three_branches_in_100_nm_grains": 28, "lattice_thermal_diffusivity_mm2_per_s": 1.2, "isochoric_heat_capacity_MJ_per_m3_K": 3.02, "heat_carriers": {"median_free_path_nm": 7.2, "median_speed_km_per_s": 2.5, "median_lifetime_ps": 3.7, "percent_of_heat_capacity_that_carries_half_the_heat": 1.9}, "heat_carriers_along_the_best_direction": {"median_speed_km_per_s": 2.3, "median_lifetime_ps": 2.0, "percent_of_heat_capacity_that_carries_half_the_heat": 2.8}, "heat_carriers_along_the_worst_direction": {"median_speed_km_per_s": 2.0, "median_lifetime_ps": 5.7, "percent_of_heat_capacity_that_carries_half_the_heat": 0.2}, "frequency_below_which_heat_is_carried_cm-1": {"50%": 96, "90%": 447}, "percent_of_heat_by_frequency_cm-1": {"0 to 100": 51, "100 to 200": 16, "200 to 300": 7, "300 to 400": 8, "400 to 500": 10, "500 to 600": 3, "over 600": 3}, "percent_of_heat_by_branch": {"1": 13, "2": 16, "3": 8, "4": 3, "5": 4, "6": 5, "7 to 126": 51}, "modes_that_carry_the_most_heat": [{"branch": 2, "at": "q = (1/3, 0, 0)", "equivalent_wavevectors": 6, "frequency_cm-1": 47, "speed_km_per_s": 3.4, "lifetime_ps": 14, "percent_of_heat": 7.0}, {"branch": 3, "at": "q = (0, 0, 1/11)", "equivalent_wavevectors": 2, "frequency_cm-1": 48, "speed_km_per_s": 6.0, "lifetime_ps": 28, "percent_of_heat": 7.0}, {"branch": 6, "at": "q = (1/3, 0, 0)", "equivalent_wavevectors": 6, "frequency_cm-1": 79, "speed_km_per_s": 4.3, "lifetime_ps": 5.2, "percent_of_heat": 3.9}, {"branch": 1, "at": "q = (1/3, 0, 0)", "equivalent_wavevectors": 6, "frequency_cm-1": 42, "speed_km_per_s": 2.3, "lifetime_ps": 15, "percent_of_heat": 3.1}, {"branch": 2, "at": "q = (0, 1/3, 1/11)", "equivalent_wavevectors": 6, "frequency_cm-1": 52, "speed_km_per_s": 3.0, "lifetime_ps": 10, "percent_of_heat": 3.0}, {"branch": 2, "at": "q = (0, 0, 1/11)", "equivalent_wavevectors": 2, "frequency_cm-1": 29, "speed_km_per_s": 4.0, "lifetime_ps": 24, "percent_of_heat": 2.8}, {"branch": 1, "at": "q = (0, 1/3, 1/11)", "equivalent_wavevectors": 6, "frequency_cm-1": 50, "speed_km_per_s": 2.5, "lifetime_ps": 14, "percent_of_heat": 2.7}, {"branch": 1, "at": "q = (0, 0, 1/11)", "equivalent_wavevectors": 2, "frequency_cm-1": 28, "speed_km_per_s": 4.2, "lifetime_ps": 21, "percent_of_heat": 2.6}], "heat_capacity_weighted_anharmonic_linewidth_percent_of_frequency": 1.8, "cubic_forces_at_classical_thermal_displacements_percent_of_harmonic": 17, "four_phonon_percent_of_heat_carrying_phonons_scattering": 9, "tunnelling_percent_of_conductivity": 27}, "structure": {"cell": {"a": 11.266, "c": 4.487}, "sites": [["Ba", "3e", 0.3343, 0, 0], ["Si", "1a", 0, 0, 0], ["Si", "2d", "1/3", "2/3", 0.9032], ["Si", "3f", 0.8188, 0, 0.5], ["Si", "6g", 0.1477, 0.6649, 0.4125], ["O", "3f", 0.5289, 0, 0.5], ["O", "6g", 0.0713, 0.1491, 0.7657], ["O", "6g", 0.1114, 0.7863, 0.33], ["O", "6g", 0.186, 0.6018, 0.1308], ["O", "6g", 0.2586, 0.7406, 0.6759]], "relaxed_in": "r²SCAN", "starting_structure": "a measured one from the Crystallography Open Database"}, "ground_state": {"method": "r²SCAN", "program": "dft", "energy_above_hull_meV_per_atom": 30, "magnetic_order": "none"}, "notes_on_the_results": {"notes": ["The conductivity would be 8% higher without four-phonon scattering, and unchanged in the relaxation-time approximation.", "Our own correction for the longest sound waves, which phono3py's mesh samples poorly, gives 8% of the conductivity.", "Tunnelling isn't calculated again for the mean values without four-phonon scattering, with one isotope of each element and in grains, but is held at 1.0 W/(m K).", "By the fitted force constants, the lowest optical mode at Γ is 58 cm⁻¹, moving the atoms mostly along c, with 99% of its kinetic energy on Ba; and the lowest mode of the waves that double the cell, at M, is 48 cm⁻¹, moving the atoms mostly along c, with 86% of its kinetic energy on Ba.", "A separate calculation of its harmonic spectrum, by frozen waves, found no imaginary mode at its own wavevectors.", "The remaining notes are on the crystal's structure and ground state.", "The crystal's relaxation began in space group P3 with 42 atoms in the primitive cell, and ended within 0.03 Å of the higher symmetry of space group P321.", "Another structure of this formula, one from the Materials Project in space group P-6c2, lies 21 meV per atom below the crystal."]}, "run_times": {"this_property": ["Drawing of randomly displaced supercells: 4 s on 4 vCPUs (AMD EPYC).", "r²SCAN single point, 17 runs: from 14 s (126 atoms, 1 k-point) to 2.4 min (210 atoms, 1 k-point) on 4 vCPUs, summing to 13 min.", "r²SCAN single point, 20 runs: from 8 s (126 atoms, 3 k-points) to 23 s (168 atoms, 4 k-points) on 16 vCPUs (AMD EPYC), summing to 5.1 min.", "r²SCAN single point, 15 runs: from 3 s (210 atoms, 2 k-points) to 4 s (168 atoms, 3 k-points) on one H100 GPU, summing to 46 s.", "r²SCAN DFPT permittivity and Born charges with their ground state (42 atoms, 20 k-points, further k-points of its own for the field's response): 3.2 min on 4 vCPUs (Intel Xeon Platinum 8124M).", "phono3py and FourPhonon, phonon Boltzmann transport with three-phonon scattering and randomly sampled four-phonon processes, after a fit of force constants to given forces (42 atoms, 99 three-phonon q-points): 11 min on 16 vCPUs (Intel Xeon).", "Together these used 5.4 vCPU-hours and 46 s of an H100."]}}